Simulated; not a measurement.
{"formula": "Ag2Nb4O11", "space_group": "Cc", "property": "piezoelectric response", "method": {"name": "r²SCAN, from the Berry phases and stresses of strained cells, the Born charges and the vibrations at Γ, at 0 K", "program": "dft", "known_error": "In our tests of r²SCAN on three crystals like wurtzite, d₃₃ was 2 to 20% from the measured one, and a soft crystal's coefficients, or those whose electrons' and atoms' parts largely cancel, can be much further off."}, "notes": ["The coefficients are the independent ones of one domain, in Voigt's notation, with x along a and y in the plane of a and b. e is for a held strain, and d for a free crystal. Both change sign in the inverted crystal.", "The remaining notes are on the crystal's structure and ground state.", "r²SCAN puts Cu's and Ag's filled d levels too high, so such a compound's gap is typically 0.8 to 1.5 eV too narrow, and can close."], "caution": "Some of these results are doubtful; see the notes after them.", "values": {"largest_longitudinal_e_C_per_m2": 6.98, "largest_longitudinal_d_pC_per_N": null, "largest_shear_d_pC_per_N": null, "size_of_hydrostatic_d_pC_per_N": 12.0, "largest_longitudinal_g_mV_m_per_N": 48.4, "largest_thickness_coupling_k2_percent": 11.1, "largest_shear_thickness_coupling_k2_percent": 44.2, "largest_clamped_film_e31f_C_per_m2": null, "largest_harvesting_figure_GPa": null, "e_C_per_m2": {"e11": 0.86, "e12": -0.11, "e13": -0.14, "e15": 1.46, "e24": 6.79, "e26": -2.56, "e31": -0.87, "e32": 0.45, "e33": 5.21, "e35": 0.09}, "d_pC_per_N": null, "elastic_constants_GPa": {"C11": 174, "C12": 139, "C13": 94.5, "C22": 311, "C23": 95.6, "C33": 244, "C44": 36.8, "C55": 42.5, "C66": 16.9, "C15": -9.3, "C25": -12.1, "C35": -21.6, "C46": 8.4}}, "structure": {"cell": {"a": 11.048, "b": 6.106, "c": 12.822, "beta": 105.65}, "sites": [["Ag", "4a", 0, 0.2367, 0], ["Ag", "4a", 0.1588, 0.261, 0.4807], ["Nb", "4a", 0.0746, 0.3765, 0.7466], ["Nb", "4a", 0.2464, 0.0732, 0.2343], ["Nb", "4a", 0.3349, 0.2384, 0.9938], ["Nb", "4a", 0.3915, 0.4244, 0.7357], ["O", "4a", -0.0094, 0.3656, 0.5728], ["O", "4a", 0.0692, 0.019, 0.7362], ["O", "4a", 0.1474, 0.3645, 0.8943], ["O", "4a", 0.1831, 0.3617, 0.231], ["O", "4a", 0.2315, 0.087, 0.0744], ["O", "4a", 0.2259, 0.2558, 0.7044], ["O", "4a", 0.3022, 0.0071, 0.3871], ["O", "4a", 0.3385, 0.4896, 0.5774], ["O", "4a", 0.4087, 0.2452, 0.2587], ["O", "4a", 0.3999, 0.4142, 0.8885], ["O", "4a", 0.4534, 0.1353, 0.7358]], "relaxed_in": "r²SCAN", "starting_structure": "a measured one from the Crystallography Open Database"}, "ground_state": {"method": "r²SCAN", "program": "dft", "energy_above_hull_meV_per_atom": 4, "magnetic_order": "none"}, "notes_on_the_results": {"notes": ["The longitudinal e is largest in size along (x, y, z) = (−0.14, 0.71, 0.69), at +6.98 C/m². Of that, +0.11 comes from the electrons with the atoms held, and +6.87 from the atoms' shifts, to which the vibration at 30 cm⁻¹ (59% Nb and 33% Ag, by kinetic energy) gives +3.62.", "A plate's most nearly longitudinal thickness vibration has a coupling k² of up to 11.1%, with the plate's normal along (x, y, z) = (0.00, 0.64, 0.77). Along it, the static permittivity with the cell held is 191, and the stiffness against stretching is 219 GPa. A shear thickness vibration's k² is up to 44.2%, with the normal along b. Its motion is along (x, y, z) = (−0.05, 0.00, 1.00), with an e of 6.90 C/m² in size and a stiffness at zero field of 36.0 GPa. The static permittivity along that normal is 189.", "A clamped film's transverse coefficient e₃₁,f is too unsure to count as a result, since a small error in the forces would change it by more than a quarter.", "The strain coefficients d are too unsure to count one by one, since together they would change by more than a quarter with C₁₁, C₂₂, … C₆₆ each 1 GPa stiffer and the vibrations stiffer by their likely error. Most of that change comes from the vibrations, the lowest of which is at 30 cm⁻¹. So stiffened, the largest longitudinal d would be 74.0 pC/N and the largest shear coefficient would be 184 pC/N. A plate's largest voltage coefficient g is less sensitive, and is 48.4 mV m/N in size, with the field along (x, y, z) = (−0.64, 0.70, 0.33). The hydrostatic coefficient, which is the polarisation that an equal pressure on all sides gives, is less sensitive, and is 12.0 pC/N in size.", "Those oversensitive figures came out as follows: e₃₁,f 11.45 C/m², e₃₁,f²/ε 51.7 GPa, the largest longitudinal d 144.5 pC/N and the largest shear coefficient 367.9 pC/N."]}, "run_times": {"this_property": ["r²SCAN DFPT Γ-point phonons, permittivity and Born charges with their ground state (34 atoms, 48 k-points, further k-points of its own for the field's response): 8.4 min on 16 vCPUs (Intel Xeon Platinum 8259CL).", "r²SCAN DFPT Γ-point phonons with their ground state (34 atoms, 144 k-points): 15 s on one H100 GPU.", "r²SCAN single point with Berry-phase polarisation, 5 runs (34 atoms, 32 k-points): 36 s to 1.8 min each on 4 vCPUs, summing to 5.6 min.", "r²SCAN single point with Berry-phase polarisation, 4 runs (34 atoms, 32 k-points): 15 to 18 s each on 16 vCPUs (AMD EPYC), summing to 66 s.", "Together these used 2.9 vCPU-hours and 15 s of an H100."]}}